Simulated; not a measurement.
{"formula": "LaFeC", "space_group": "Fmmm", "property": "plasma frequency and Fermi velocity", "method": {"name": "r²SCAN+rVV10", "program": "The DFT code and BoltzTraP2 26.3.1", "known_error": "In our tests on 28 metals, its plasma frequencies missed the measured ones by 13% in the median and were mostly too high, most of all in the magnets Fe and FeSn, at 1.7 and 2.6 times the measured."}, "notes": ["BoltzTraP2 interpolated the bands from 757 irreducible k-points. The sums over the Fermi surface are at 300 K, without spin–orbit coupling. The plasma frequency is Drude's, unscreened. All electrons are taken to have one mean free path λ, which isn't calculated. Correlations that make electrons heavier are left out.", "These are the figures of the magnetic order that is given, and can change much with that order.", "The remaining notes are on the crystal's structure and ground state.", "r²SCAN puts the magnetic metals Cr, Fe and Co too low in energy beside many of their compounds, so one that has been made can seem unstable, most of all where that element is among its competing phases.", "r²SCAN+rVV10 can give a metal moments that are too large, or that the real one lacks, and can choose the wrong order."], "caution": "The crystal's structure or ground state is in some doubt; see the notes after the results.", "structure": {"cell": {"a": 4.74, "b": 4.857, "c": 17.499}, "sites": [["La", "8i", 0, 0, 0.1072], ["Fe", "8f", 0.25, 0.25, 0.25], ["C", "8i", 0, 0, 0.3096]], "relaxed_in": "r²SCAN+rVV10", "starting_structure": "a guess, made by putting other elements into another crystal's structure, and relaxing or resizing it with learned potentials"}, "values": {"plasma_frequency_eV": 1.89, "rms_fermi_velocity_1e5_m_per_s": 2.63, "resistivity_times_mean_free_path_1e-16_ohm_m2": 40.5, "lowest_plasma_frequency_eV": 1.29, "highest_plasma_frequency_eV": 2.38, "resistivity_times_mean_free_path_along_best_axis_1e-16_ohm_m2": 25.9, "resistivity_times_mean_free_path_along_worst_axis_1e-16_ohm_m2": 84.0}, "ground_state": {"method": "r²SCAN+rVV10", "program": "dft", "energy_above_hull_meV_per_atom": 104, "magnetic_order": "antiferromagnetic"}, "notes_on_the_results": {"notes": ["The plasma frequency is 2.38 eV along a, 1.83 along b and 1.29 along c, with a root mean square of 1.89. On their own k-mesh, these sums have 0.33 states per eV and atom at the Fermi level.", "The resistivity times λ is 25.9 × 10⁻¹⁶ Ω m² along a, 42.4 along b and 84.0 along c, with a harmonic mean of 40.5.", "The remaining notes are on the crystal's structure and ground state.", "The crystal's relaxation moved far from the starting structure.", "The crystal's relaxation began in space group C2/m with 6 atoms in the primitive cell, and ended within 0.03 Å of the higher symmetry of space group Fmmm.", "The crystal's strongest bonds, judged by their lengths, formed layers before its relaxation, and now form a three-dimensional network.", "Another structure of this formula, one from Alexandria in space group C2/m, lies 15 meV per atom below the crystal."]}, "run_times": {"this_property": ["r²SCAN+rVV10 single point with band energies, 6 runs (12 atoms, 450 k-points, spin-polarised): from 28 s (bands at 112 k-points) to 49 s (bands at 320 k-points) on 16 vCPUs (AMD EPYC), summing to 3.7 min.", "BoltzTraP2, band interpolation and Boltzmann transport, 3 runs (12 atoms): from 3 s (14 bands, 112 irreducible k-points) to 5 s (12 bands, 757 irreducible k-points) on 4 vCPUs (Intel Xeon), summing to 13 s.", "Together these used 60 vCPU-minutes."]}}